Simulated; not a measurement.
{"property": "core-level binding energies and their shifts (XPS)", "surface": "bare Ru(0001)", "species": "AsH3 (arsine), adsorbed whole. Its As is bonded to 1 Ru of the surface.", "structure_from": "r²SCAN+rVV10 in our DFT code relaxed it, after a search with a learned potential. It's the lowest structure found in which the adsorbate stays whole, but the search also met a lower product of a reaction. In that functional it lies at -1.46 eV from the clean slab and the free adsorbate.", "series": ["Core levels after adsorption of the hydrides of Ge, As, Se and Br on bare Ru(0001), changing the element", "Core levels after adsorption of the hydrides of group 15 on bare Ru(0001), changing the element", "Core levels after adsorption of the compounds MH3 on bare Ru(0001), changing the central atom M", "Core levels after adsorption of AsH3 on the close-packed faces of bare metals, changing the metal", "Core levels after adsorption of AsH3 on the metals, nitrides and oxides that meet in selective deposition, changing the surface", "Core levels after adsorption of AsH3 on Ru(0001), changing how the surface is ended"], "slab": "The slab was cut from the bulk crystal, with 4 atomic layers. The lowest 2 are held at the bulk's places. Here its cell has 64 Ru, As and 3 H in all, on 1.01 nm², which makes 0.99 of the added species per nm².", "definition": "A binding energy is the energy that takes one electron out of that atom's core shell, with the other electrons relaxed and the nuclei held, as in the main line of an X-ray photoelectron spectrum (XPS). It counts from the Fermi level. For a shift from a gas, the clean face's work function is added. A shift is this line less the other, so that a positive one is a higher binding energy. Its initial-state part is the change in the depth of the shell's Kohn–Sham level without a hole, and its final-state part is the rest, which is negative where the hole is better screened. Satellites, multiplets and vibrations are left out.", "method": "Plane-wave PAW DFT in VASP 6.6.1, in r²SCAN, RPBE and PBEsol, all on that one structure, with a cutoff of 450 eV, real-space projectors, Gaussian smearing of 0.15 eV, a shifted 3×3 mesh, and the Coulomb kernel cut off across the vacuum. The PAW files are Ru, As_GW and H. Each energy is the difference of two self-consistent total energies, with and without the hole (ΔSCF). The hole is spherical and has no spin, and the rest of the core is frozen. The runs have no spin. The electron goes to the Fermi level. Our own classical correction, for a charge and its mirror image with the calculated dipole, takes out the repulsion of the hole's periodic images. Charges are Bader's, from critic2, and count the hole's own. They're only a rough guide to a shift, since a hole makes its atom's basin swell, and the border between two atoms of one element moves easily. So a species' gain of Bader electrons overstates what the hole draws from the slab, most of all where its atom is bonded to the surface. A bond here is a distance within about 0.4 Å of the sum of two covalent radii.", "scale": "The calculation gives only differences, so each functional is made to match one measured line of each element, which no shift depends on: As 3d5/2 at 41.7 eV from the Fermi level in arsenic (as given by the X-Ray Data Booklet); Ru 3d5/2 at 280 eV from the Fermi level in ruthenium (as given by the X-Ray Data Booklet).", "known_errors": "Our lab check was on faces of metals, clean and with atoms or small molecules. r²SCAN missed 19 measured shifts of the substrate's own top atoms by 0.07 eV on average, or 20% of their mean size (RPBE by 0.06 eV and PBEsol by 0.06 eV), and by 0.1 at most, and had the right sign in 15 of the 15 of 0.2 eV or more. It missed 34 binding energies by 0.20 eV on average, or 0.05% (RPBE by 0.26 eV and PBEsol by 0.27 eV), and by 0.7 at most. In a change of those from one species or surface to another it missed by 0.29 eV, or 23% of the changes' mean size. That met our own marks. It had no case like this one, with such a species on this sort of substrate, so these values' errors may be larger. The scale of As is set in a metallic crystal, and carries over to other materials less well. On such scales r²SCAN's binding energies of gases were off from measurements by -0.1 to +0.1 eV for Sn, -1.2 to -0.3 eV for Ti, -1.1 to -0.3 eV for Cr, +0.3 to +0.4 eV for Fe and +0.2 to +0.9 eV for Co (at most 0.3%), and no other element was tested. A distance between such a line and another element's has that error too, and shifts between like compounds should be surer. On the molecules by which we chose the PAW files, r²SCAN's shifts differed on average from those of all-electron PySCF, whose whole core relaxes, by 0.07 eV for As (3%; 3 molecules; 0.03 eV in the final-state part alone) and 0.34 eV for Ru (5%; 3 molecules; 0.07 eV in the final-state part alone). In tests on Al, Cu or Ru, a line moved by 0.02 eV on average and 0.07 at most with the holes twice as far apart, at the same coverage (6 holes, in PBEsol); by 0.01 eV on average and 0.02 at most with a finer k-mesh (6 holes, in PBEsol); by 0.04 eV on average and 0.14 at most with a cutoff of 600 eV and exact projectors (6 holes, in r²SCAN). At the top of a tall species the holes' distance moved one by 0.11 eV. No thicker slab of a metal was tested. No shift of a surface species from a free molecule was checked against measurements, and such a one also has the error of the face's vacuum level. The lines are for this coverage, and include the field of the species in the other cells. In three PBEsol tests outside metals, a quarter of the coverage moved a line by 0.14 to 0.37 eV, or 14 to 27% of the species' change to the vacuum level. A line also depends on its structure: bonds 0.02 Å shorter moved one molecule's Hf 4f by 0.22 eV.", "substrate": {"about": "Its own lines are of a hole in a supercell of 96 atoms of the bulk crystal, at the slab's calculated lattice. The scales' crystals have lattices of their own, so even a pure metal's line can differ a little from the one that sets its scale.", "binding_energy_eV": {"Ru 3d5/2": {"r²SCAN": 279.99, "RPBE": 280.0, "PBEsol": 279.99}}, "clean_face's_work_function_eV": {"r²SCAN": 5.05, "RPBE": 4.87, "PBEsol": 5.17}, "work_function_with_the_species_in_r²SCAN_eV": 4.42}, "lines": [{"line": "As 3d5/2", "atom": "As1", "which_is": "As in AsH3, bonded to 3 H, and to Ru of the surface", "atoms_like_it_with_itself": 1, "bond_lengths_ang": {"H": [1.51, 1.51, 1.51], "surface Ru": [2.42]}, "height_over_the_clean_face's_outermost_heavy_atom_ang": 2.5, "binding_energy_eV": {"r²SCAN": 42.47, "RPBE": 42.44, "PBEsol": 42.34}, "shifts": [{"from": "free AsH3's As bonded to 3 H", "eV": {"r²SCAN": -1.43, "RPBE": -1.62, "PBEsol": -1.39}, "initial-state_part_in_r²SCAN_eV": 1.83, "final-state_part_in_r²SCAN_eV": -3.26}], "in_r²SCAN": {"bader_charge_without_and_with_the_hole_e": [0.79, 0.46], "species'_gain_of_bader_electrons_with_the_hole": 0.74, "correction_for_the_hole's_images_already_included_eV": -0.02}}, {"line": "Ru 3d5/2", "atom": "Ru2", "which_is": "surface Ru bonded to 9 Ru, and to As of the species", "atoms_like_it_with_itself": 1, "bond_lengths_ang": {"Ru": "2.63 to 2.72", "species As": [2.42]}, "height_over_the_clean_face's_outermost_heavy_atom_ang": 0.1, "binding_energy_eV": {"r²SCAN": 279.73, "RPBE": 279.73, "PBEsol": 279.73}, "shifts": [{"from": "the substrate's own line", "eV": {"r²SCAN": -0.27, "RPBE": -0.26, "PBEsol": -0.26}, "initial-state_part_in_r²SCAN_eV": -0.3, "final-state_part_in_r²SCAN_eV": 0.03}], "in_r²SCAN": {"bader_charge_without_and_with_the_hole_e": [-0.11, -0.38], "correction_for_the_hole's_images_already_included_eV": 0.0}}], "agreement_of_the_functionals": {"shifts_whose_sign_they_agree_on": 2, "shifts_whose_sign_they_disagree_on": 0, "their_mean_span": "0.12 eV, or 14% of the shifts' mean size"}, "clean_face's_top_atoms'_binding_energies_in_r²SCAN_eV": ["Ru bonded to 9 Ru, 0.0 Å deep: 279.65", "Ru bonded to 12 Ru, 2.0 Å deep: 280.16"], "structure": {"about": "In Å, with z along the outward normal. The atoms with lines are numbered, and the rest of the species and the slab's nearest atoms follow.", "cell_ang": [[10.788, 0.0, 0.0], [-5.394, 9.343, 0.0], [0.0, 0.0, 20.0]], "atoms": ["As1 0.00 0.00 0.00", "Ru2 0.00 0.00 -2.42", "H -1.18 -0.56 0.75", "H 1.08 -0.75 0.75", "H 0.11 1.31 0.75", "Ru -1.35 0.78 -4.54", "Ru 0.00 -1.57 -4.54", "Ru 1.35 0.78 -4.54", "Ru -1.37 2.35 -2.49", "Ru 1.35 -2.36 -2.49", "Ru 2.72 0.00 -2.49", "Ru 1.36 2.35 -2.49", "Ru -2.72 0.00 -2.49", "Ru -1.36 -2.36 -2.49"]}, "run_times": ["the ground state of a slab in VASP, in PBEsol and then RPBE and then r²SCAN (68 atoms): 1,253 s on 16 vCPUs (AMD EPYC).", "a core hole of a slab in VASP, in PBEsol and then RPBE and then r²SCAN, 2 runs (68 atoms): 1,402 to 2,411 s each on 16 vCPUs (AMD EPYC)."]}